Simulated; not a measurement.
{"formula": "BiIrSe", "space_group": "P2_13", "property": "electric field gradients and quadrupole couplings", "method": {"name": "r²SCAN", "program": "dft", "known_error": "These runs use's own PAW data, which differ from the ground state's."}, "notes": ["Spin–orbit coupling is left out, which can move the gradients at and beside Bi and Ir. In our tests it moved some heavy elements' by next to nothing, and Bi's in Bi₂Se₃ by over half.", "The remaining notes are on the crystal's structure and ground state.", "Without spin–orbit coupling, the gap in r²SCAN of a compound of Pb, Bi or Po can be far wider than the real one, as it is in PbTe and Bi₂Te₃.", "With spin–orbit coupling a gap in r²SCAN is usually too narrow, so it needn't be nearer the real one than the gap without."], "structure": {"cell": {"a": 6.345}, "sites": [["Bi", "4a", 0.3703, 0.3703, 0.3703], ["Ir", "4a", 0.0132, 0.0132, 0.0132], ["Se", "4a", 0.6208, 0.6208, 0.6208]], "relaxed_in": "r²SCAN", "starting_structure": "a calculated one from the Materials Project"}, "values": {"sites": {"Bi": {"Vzz_1e21_V_per_m2": 95.9, "asymmetry": 0.0, "Vzz_axis": "along ⟨111⟩ (towards a neighbouring Se)", "isotope": "209Bi", "quadrupole_coupling_size_MHz": 979, "highest_NQR_line_MHz": 163}, "Ir": {"Vzz_1e21_V_per_m2": -4.64, "asymmetry": 0.0, "isotope": "191Ir", "quadrupole_coupling_size_MHz": 91.5, "highest_NQR_line_MHz": 45.8}, "Se": {"Vzz_1e21_V_per_m2": -1.27, "asymmetry": 0.0}}}, "ground_state": {"method": "r²SCAN", "program": "dft", "energy_above_hull_meV_per_atom": 0, "magnetic_order": "none"}, "notes_on_the_results": {"notes": ["The gradients are for atoms at rest. Vzz is the tensor's principal value of largest size. A coupling is the size of eQVzz/h, for the isotope's tabulated quadrupole moment Q (Stone, IAEA, INDC(NDS)-0833, 2021, and for Bi arXiv:2503.19488).", "Among the atoms of Bi, Vzz lies along 4 different directions.", "By Löwdin's projections in the DFT code, Bi's p orbital along the axis of Vzz holds 0.74 electrons, and the two across it 1.12 each on average. These counts move charge from anions to cations, so they compare only between sites with like neighbours, and to about 0.03 electron. In our tests such counts followed large changes of a gradient, but not always those of about 10%.", "The gradient at Ir is less sure than the known error says."]}, "run_times": {"this_property": ["r²SCAN single point with electric field gradients (12 atoms, 250 k-points): 27 s on 4 vCPUs (Intel Xeon).", "r²SCAN single point (12 atoms, 250 k-points): 29 s on 4 vCPUs (AMD EPYC).", "Together these used 3.7 vCPU-minutes."]}}